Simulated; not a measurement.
{"formula": "Pd3ScO6", "space_group": "Cmmm", "property": "relaxed structure and formation energy", "method": {"name": "r²SCAN", "program": "dft", "known_error": "On oxides and halides in our tests, it missed measured formation enthalpies by 0.07 eV per atom and volumes by 1% on average. Its competing phases and elements may have used any of our builds. Put on one zero, their energies agreed within 0.13 meV per atom in nine of ten, but about one magnetic run in fifty ended in another state."}, "notes": ["A learned potential took the relaxation's first steps, and DFT finished it. No distortion of lower symmetry was looked for, except any that an order of spins or orbitals brings, so the crystal may be unstable against one.", "The hull is built from a list of measured and predicted phases of these elements, in the same method. Most of those were relaxed by a learned potential and then loosely by DFT, which in a few left the potential's cell as it was.", "In our tests the cohesive energies of 22 transition metals missed by 0.4 eV per atom on average, and a compound carries its elements' errors in proportion.", "The states at the Fermi level are averaged over about 0.1 eV.", "A label such as Pd1 counts that element's sites, in the structure's order.", "The formation energy is relative to fcc Pd (ferromagnetic in r²SCAN, unlike the real metal; the moments lower that metal by about 10 meV per Pd atom), hcp Sc (ferromagnetic in r²SCAN, unlike the real metal; the moments lower that metal by about 40 meV per Sc atom) and O₂ molecules.", "Our list of phases has no other structure of this formula, so none was compared.", "Without a U, r²SCAN can turn an insulating oxide or halide with moments into a metal.", "r²SCAN can give a metal moments that are too large, or that the real one lacks, and can choose the wrong order."], "caution": "Some of these results are doubtful; see the notes after them.", "values": {"formation_energy_eV_per_atom": -1.334, "energy_above_hull_meV_per_atom": 41, "cohesive_energy_eV_per_atom": 4.67, "band_gap_eV": 0.0, "states_at_fermi_level_per_eV_per_atom": 0.26, "unenhanced_sommerfeld_coefficient_mJ_per_K2_per_mol_of_atoms": 0.61, "density_g_per_cm3": 6.71, "volume_Å3_per_atom": 11.38, "magnetic_order": "antiferromagnetic", "kind_of_order_is_decided_in_this_method": false, "net_moment_μB_per_formula_unit": 0.0, "dimensions_of_bonding": 3, "is_polar": false, "nearest_neighbours_Å": {"Pd–O": 1.96, "Sc–O": 2.19}, "neighbours": {"Pd1": "4 O at 1.96 Å [PdO₄ square, angles 80 to 100°]", "Pd2": "6 O (2 at 2.03 and 4 at 2.07 Å)", "Sc": "8 O (4 at 2.19 and 4 at 2.33 Å) [ScO₈ cube]", "O1": "2 Pd at 2.03 Å and 2 Sc at 2.19 Å", "O2": "3 Pd (1 at 1.96 and 2 at 2.07 Å) and 1 Sc at 2.33 Å"}, "shortest_distances_of_other_pairs_Å": {"Pd–Pd": 3.33, "Sc–Sc": 3.33, "Pd–Sc": 3.44}, "lowest_mixture_of_other_formulas": [{"formula": "Pd2Sc2O7", "space_group": "Fd-3m", "share_of_atoms": 0.55, "formation_energy_eV_per_atom": -2.055, "structure_is_from": "Alexandria"}, {"formula": "Pd2O3", "space_group": "Cmmm", "share_of_atoms": 0.25, "formation_energy_eV_per_atom": -0.51, "structure_is_from": "OQMD"}, {"formula": "PdO", "space_group": "P4_2/mmc", "share_of_atoms": 0.2, "formation_energy_eV_per_atom": -0.586, "structure_is_from": "the Materials Project"}], "energy_above_that_mixture_meV_per_atom": 41}, "structure": {"cell": {"a": 6.932, "b": 9.877, "c": 3.325}, "sites": [["Pd", "2a", 0, 0, 0], ["Pd", "4f", 0.25, 0.25, 0.5], ["Sc", "2b", 0.5, 0, 0], ["O", "4j", 0, 0.3561, 0.5], ["O", "8p", 0.2166, 0.1269, 0]], "relaxed_in": "r²SCAN", "before_relaxation": {"source": "a calculated one from the Alexandria database", "space_group": "Cmmm", "cell": {"a": 7.024, "b": 9.977, "c": 3.38}, "sites": [["Pd", "2a", 0, 0, 0], ["Pd", "4f", 0.25, 0.25, 0.5], ["Sc", "2b", 0.5, 0, 0], ["O", "4j", 0, 0.3579, 0.5], ["O", "8p", 0.2179, 0.1266, 0]]}}, "notes_on_the_results": {"notes": ["Through its 4 O, Pd1 shares edges with 2 Sc, and corners with 8 Pd (Pd–O–Pd 117°). Through its 6 O, Pd2 shares edges with 2 Pd and 4 Sc, and corners with 6 Pd (Pd–O–Pd 117 to 118°). Through its 8 O, Sc shares edges with 10 Pd and 2 Sc.", "The relaxed crystal is itself among the listed phases, one from Alexandria.", "The magnetic order is undecided, since the lowest states are too close to rank with confidence.", "Its electrons could fill whole bands, but these overlap the next by at least 1.22 eV."]}, "run_times": {"relaxation_and_ground_state": ["The learned potential PET-MAD, first guess at the structure, which DFT may not use (10 atoms): 14 s on 4 vCPUs (AMD EPYC).", "r²SCAN single point, 8 runs (10 atoms): from 7 s (240 k-points, light settings) to 23 s (768 k-points) on 4 vCPUs, summing to 1.8 min.", "r²SCAN single point, 9 runs (spin-polarised): from 9 s (20 atoms, 5×5×5 k-mesh, light settings) to 37 s (20 atoms, 384 k-points) on 16 vCPUs (AMD EPYC), summing to 2.7 min.", "r²SCAN relaxation, 4 runs: from 10 s (10 atoms, 324 k-points, 6 steps) to 29 s (10 atoms, 768 k-points, spin-polarised, 5 steps) on 16 vCPUs (AMD EPYC), summing to 76 s.", "r²SCAN single point with band energies (10 atoms, 768 k-points, bands at 540 k-points, spin-polarised): 29 s on 16 vCPUs (AMD EPYC).", "Together these used 80 vCPU-minutes."]}}